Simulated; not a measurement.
{"formula": "NbFeSb", "space_group": "F-43m", "property": "point defect", "of": {"defect": "Nb vacancy"}, "method": {"name": "HSE06 supercell at one k-point, with the atoms held where r²SCAN left them after a search in PBEsol, and corrected for its size", "program": "VASP 6.6.1, with our DFT code for the band gap and the permittivities, and pydefect 0.10.1 for the correction"}, "notes": ["VASP then ran HSE06 on six of the defect's structures and on the perfect cell, with the atoms held. Those are the states that were stable in r²SCAN or might become so, and the hybrid hasn't tested any other charge. The valence-band top is the perfect cell's highest level, moved by r²SCAN's step from its k-point to the true top, and the gap of 1.3 eV is HSE06's by our DFT code. These values leave out spin–orbit coupling, which hardly changes the ground state's gap.", "Each charge's spin was chosen at a k-point that splits degenerate levels, and in PBEsol unless another came close there, so a higher one may be the true one.", "HSE06 may make the gap of a non-magnetic compound of Fe far too wide, as it does pyrite's by over 1 eV, so levels may lie nearer one edge or both than is given."], "caution": "Some of these results are doubtful; see the notes after them.", "structure": {"cell": {"a": 5.925}, "sites": [["Nb", "4a", 0, 0, 0], ["Fe", "4c", 0.25, 0.25, 0.25], ["Sb", "4b", 0.5, 0.5, 0.5]], "relaxed_in": "r²SCAN", "starting_structure": "a calculated one from the Materials Project"}, "values": {"host_band_gap_eV": 1.26}, "ground_state": {"method": "r²SCAN", "program": "our DFT code", "energy_above_hull_meV_per_atom": 0, "magnetic_order": "none"}, "notes_on_the_results": {"notes": ["Charges from +3 to −3 were calculated, in a supercell of 48 atoms whose images lie 10.3 Å apart. There, at one mean-value k-point, away from Γ, VASP relaxed 22 defect structures with PBEsol, and then, with r²SCAN, the best at each charge that the defect held. A relaxation stops, often at its first step in the second functional, once it is predicted to gain under 4 meV more in the first or 8 meV in the second, and that gain is counted. One that runs out of steps may have up to 50 meV left. The size correction (after Kumagai and Oba) uses a static permittivity of 41.", "The study in r²SCAN has these doubts. The charge 0 misses being stable by 0.21 eV. But its hole is taken to move with the valence-band top from r²SCAN to HSE06, which adds 0.39 eV, while those at +1 aren't, in much the same structure. So it may be stable, and its energy and levels aren't settled. A separate search, for the crystal's doping limits, found this defect lower, with a formation energy at the valence-band top of 6.81 eV at a charge of −5. So which charges are stable isn't settled, nor is any level or energy that this undercuts. Whether a charge more positive than 0 is stable isn't known, since that turns on an energy that this method can't give. The hybrid ran only on its structures, so a level beside a charge of −5 isn't settled here either.", "As the Fermi level rises through the gap, the defect's charge seems to go from +2 to −2. (+2/−2) isn't settled: at a charge of +1, a further electron may well be held like the one before it, but this method can't show by how much. Whatever that state's energy, the charges +2 and 0 cross 0.94 eV above the valence-band top and 0.32 eV below the conduction-band bottom. The charge of −2 may not be stable at all, since the state at a charge of +1 may lie lower.", "Counting from the valence-band top, the study from r²SCAN's energies, in the same gap, has (+1/−1) at 0.25 eV; (−1/−2) at 0.68 eV; (−2/−3) at 1.20 eV. Not all of that study's levels are settled.", "At a charge of +2, with one unpaired electron, its 4 nearest Fe (at first 2.57 Å away) move about 0.05 Å inwards, and its 6 nearest Sb (at first 2.96 Å away) move by under 0.05 Å on average. At a charge of −2, with three unpaired electrons, its 4 nearest Fe (at first 2.57 Å away) move about 0.05 Å outwards, and its 6 nearest Sb (at first 2.96 Å away) move about 0.05 Å inwards.", "At a charge of +2 and −2 the host's own atoms have taken moments in the hybrid, which the runs without spin lack. That can make it far too stable, so these levels and energies can't be trusted.", "These further numbers aren't settled. By HSE06's own states, at +2, +1, 0, −1, −2 and −3, (+2/−2) lies 0.37 eV below the conduction-band bottom, and (+2/+1) lies 4.48 eV inside the conduction band. A level so far inside a band says little of the defect, since one of its two states is then far from the lowest at its charge.", "The remaining notes are on the crystal's structure and ground state.", "Without spin–orbit coupling, a narrow gap in r²SCAN of a compound of Sb, Te, Hg or Tl can be too wide as well as too narrow."], "on_the_method": {"known_error": "This sort of defect wasn't checked systematically, but donors' levels deeper than 0.1 eV were 0.3 eV from measured ones on average, and anion vacancies' 0.5 eV."}}, "run_times": {"this_property": ["Our DFT code, r²SCAN single point (3 atoms, 6×6×6 k-mesh): 4 s on 4 vCPUs (AMD EPYC).", "Our DFT code, HSE06 single point with band energies (3 atoms, 7×7×7 k-mesh, bands at 4 k-points): 35 s on 16 vCPUs (AMD EPYC).", "Our DFT code, r²SCAN single point with band energies (3 atoms, 7×7×7 k-mesh, bands at 4 k-points): 4 s on 4 vCPUs (AMD EPYC).", "Our DFT code, r²SCAN DFPT Γ-point phonons, permittivity and Born charges with their ground state (3 atoms, 432 k-points, further k-points of its own for the field's response): 15 s on 4 vCPUs (AMD EPYC).", "pydefect, finite-size charge corrections, 30 runs: 1 to 4 s each on 4 vCPUs, summing to 65 s.", "Its runs, timed or not, include those on the perfect crystal, and the semilocal search for the defect's structures."]}}